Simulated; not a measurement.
{"material": "amorphous SiO₂/largely crystalline HfO₂ with an oxide layer of 50% La and 50% Mg", "family": "dipole layers between amorphous silica and largely crystalline hafnia", "design": {"dopant": "La", "codopant": "Mg", "share": 50}, "added_cations_1e14_per_cm2": {"La": 3.63, "Mg": 3.63}, "method": "Learned potentials made this structure. NEP89 quenched the two films, and PET-MAD relaxed them, and then, with every mass set to 25 u, melted the middle of the stack at 5000 K, held it at 3200 K for 4.5 ps, cooled it to 1400 K in 9 ps and then to 100 K, and relaxed it. r²SCAN at 500 eV (PAW, Γ point, dipole correction) then relaxed it for up to 12 steps, towards 0.12 eV/Å. Atoms tagged 0 stayed where the potentials put them, and those tagged 2 moved as one body. The undoped stacks' and crystalline oxides' values were calculated beforehand in the DFT code, with the same PAW files. A threshold shift is the vacuum step of a blank, which is the same stack with a layer of HfO₂, less this stack's.", "check_against_measurements": "This method missed its check: for six elements, differences between mean shifts were 0.32 V off, where 0.25 was allowed and predicting no change gives 0.44. That supports a large change's direction, and not its size. The other quantities are unchecked.", "limits": "There is no silicon channel, gate metal or fixed charge, and the layer was put at the interface by hand. The potentials have no explicit long-range electrostatics. PET-MAD's energies favour large dipoles more than r²SCAN's do, so it probably exaggerates differences between layers. The slab's free faces can set its gap. The melt's height is fixed by an assumed volume for each oxide, which the added thickness mostly repeats.", "note": "This is one small glass. Its step scatters from glass to glass by 0.6 to 1.2 V, depending on the layer, so only the mean of many is a prediction. A state's shares are as the DFT code divides it among the atoms, and another division would give other shares.", "zero_of_the_shifts": "The blank only adds HfO₂ to HfO₂, which should shift nothing, yet its vacuum step lies 0.26 ± 0.05 V from that of the stack with no layer, for an unknown cause. So the zero of these shifts is unsure by about that much, and those from the blank were mostly more negative than the measured ones.", "threshold_shift_of_all_cells_V": {"mean": -0.512, "standard_error": 0.077, "cells": 128, "mean_from_the_stack_with_no_layer": -0.247}, "r2SCAN": {"vacuum_step_hafnia_less_silica_eV": -0.963, "slab_gap_eV": 4.103, "highest_filled_state_shares": {"O": 0.95, "Si": 0.0, "Hf": 0.05, "La": 0.0, "Mg": 0.0}, "lowest_empty_state_shares": {"O": 0.43, "Si": 0.01, "Hf": 0.28, "La": 0.18, "Mg": 0.09}, "threshold_shift_V": -0.044, "largest_force_left_eV_per_angstrom": 0.107, "dopants": {"La": {"effective_coordination_number": 5.76, "oxygen_bond_angstrom": 2.451, "share_of_its_oxygens_on_Si": 0.41, "share_of_its_oxygens_on_Hf": 0.47}, "Mg": {"effective_coordination_number": 4.07, "oxygen_bond_angstrom": 2.0, "share_of_its_oxygens_on_Si": 0.41, "share_of_its_oxygens_on_Hf": 0.65}}, "Si_O_Si_bridges": 43, "oxygens_on_one_Si": 10, "O_O_bonds": 0}, "structure_from_the_learned_potentials": {"cell_angstrom": [10.5, 10.5, 29.0], "elements": "O Si O Si O O O O O O Si O Si O O O O Si O Si O O O Si O O Si O O O O Si Si Si O O Si O Si O O O O O O O Si Si Si O Si O Si Si O Si O O O O Si O Si Si O O O O O O Si O O Hf O O Hf Hf Hf Hf O Hf O O Hf O Hf Hf Hf Hf O Hf O O O Hf O O Hf Hf O O O O O O O O O O O Hf Hf O O O O O Hf O Hf Hf O Hf Hf O O O Hf O O O O O O O Hf O O O O O O O La O Mg O La O O O Mg Mg O O O O O Mg La La", "tags": "011100111010010010100100011001100000111000110001110100000111101111111011211212222112122221111221122112222122121211212221211211122221121111121211111111111111111111", "positions_angstrom": [[3.092, 1.121, 7.703], [3.253, 0.335, 13.431], [5.36, 5.909, 9.825], [4.975, 9.041, 12.094], [2.183, 6.984, 5.911], [3.866, 6.94, 7.952], [1.844, 2.254, 9.595], [0.276, 6.399, 10.713], [2.087, 0.167, 12.259], [9.058, 6.115, 8.621], [2.464, 9.654, 10.949], [5.565, 9.463, 7.544], [1.804, 0.98, 8.668], [0.454, 4.391, 8.972], [3.583, 2.873, 5.889], [0.832, 9.074, 6.55], [9.817, 2.361, 10.249], [8.568, 6.41, 7.11], [1.804, 10.161, 9.601], [7.041, 9.083, 8.106], [3.903, 4.361, 8.186], [2.267, 4.186, 14.86], [1.005, 6.893, 8.223], [4.42, 4.039, 6.671], [9.868, 6.897, 6.221], [7.47, 6.696, 11.294], [9.443, 4.051, 14.17], [9.535, 0.22, 5.542], [8.294, 2.97, 8.171], [8.895, 9.728, 11.724], [4.069, 9.646, 10.873], [8.001, 0.454, 6.075], [0.483, 0.132, 6.277], [3.167, 1.306, 6.097], [6.786, 10.088, 5.337], [8.024, 4.979, 6.488], [5.482, 1.892, 14.16], [5.79, 4.887, 12.2], [7.004, 3.825, 12.282], [7.524, 7.674, 7.352], [7.779, 2.079, 5.896], [0.487, 0.898, 7.723], [5.054, 7.446, 12.0], [8.209, 4.489, 13.169], [7.997, 10.326, 7.604], [5.934, 3.531, 6.878], [3.774, 6.914, 6.308], [8.273, 2.465, 9.761], [0.694, 3.251, 10.106], [1.902, 8.222, 11.323], [7.532, 3.424, 6.82], [4.062, 9.411, 13.445], [3.947, 5.738, 9.059], [5.308, 9.598, 5.947], [4.627, 8.132, 5.596], [0.841, 7.464, 6.699], [4.285, 0.281, 5.53], [7.6, 1.028, 10.165], [6.363, 9.855, 12.016], [7.158, 9.014, 9.701], [7.552, 10.064, 10.889], [4.343, 5.45, 5.844], [0.068, 5.941, 9.144], [5.952, 6.258, 11.295], [7.494, 3.497, 10.767], [2.088, 6.151, 12.798], [1.212, 3.837, 11.443], [2.802, 5.925, 10.177], [10.372, 5.379, 13.955], [1.712, 0.873, 5.465], [1.841, 6.594, 11.29], [6.612, 2.52, 13.168], [3.8, 3.166, 21.657], [5.66, 7.449, 17.585], [4.749, 2.973, 15.167], [9.001, 8.413, 23.611], [9.182, 1.764, 16.99], [10.298, 3.161, 23.239], [2.386, 8.414, 22.138], [5.05, 3.162, 23.241], [6.521, 10.162, 21.849], [4.282, 10.366, 19.595], [2.584, 0.639, 14.901], [9.05, 6.661, 21.654], [8.71, 10.117, 19.432], [9.0, 1.415, 23.611], [10.298, 6.661, 23.239], [10.299, 10.161, 23.24], [7.635, 1.412, 22.136], [0.017, 4.682, 17.407], [6.053, 5.576, 16.439], [3.772, 3.008, 19.567], [1.865, 5.515, 17.266], [9.05, 10.161, 21.654], [3.752, 8.415, 23.615], [8.845, 6.778, 19.484], [7.984, 10.461, 17.545], [3.751, 4.918, 23.615], [2.385, 4.915, 22.14], [5.495, 3.776, 16.903], [5.617, 9.23, 18.685], [0.942, 4.912, 23.662], [3.751, 1.415, 23.614], [9.001, 4.914, 23.612], [1.273, 6.664, 21.85], [7.062, 2.571, 17.321], [9.051, 3.162, 21.653], [6.194, 8.411, 23.659], [2.635, 1.361, 20.01], [6.523, 3.161, 21.85], [2.632, 4.722, 19.982], [5.049, 10.161, 23.24], [2.478, 2.628, 15.887], [0.106, 5.839, 19.114], [6.194, 1.412, 23.662], [1.534, 8.722, 16.773], [1.272, 3.162, 21.852], [1.272, 10.164, 21.851], [7.636, 4.912, 22.136], [7.873, 1.372, 20.023], [2.385, 1.413, 22.14], [2.262, 6.402, 19.045], [3.164, 10.482, 17.882], [7.635, 8.412, 22.136], [1.328, 9.705, 18.493], [2.307, 8.481, 19.811], [8.064, 7.474, 14.773], [3.8, 10.163, 21.656], [5.049, 6.661, 23.24], [6.521, 6.662, 21.849], [3.801, 6.665, 21.655], [7.808, 5.068, 20.0], [9.469, 0.632, 15.395], [0.943, 8.412, 23.663], [9.191, 3.412, 18.374], [7.811, 8.441, 20.083], [7.396, 3.198, 19.337], [5.52, 4.021, 18.939], [9.977, 6.308, 16.423], [0.943, 1.411, 23.663], [0.675, 2.726, 16.741], [6.194, 4.911, 23.661], [5.233, 1.541, 19.52], [5.051, 8.7, 16.218], [9.06, 7.25, 12.737], [4.044, 6.703, 18.311], [7.974, 5.948, 15.992], [7.734, 7.081, 17.782], [10.222, 0.424, 13.252], [10.315, 2.789, 13.697], [4.261, 1.526, 13.095], [0.096, 8.671, 14.134], [6.162, 10.338, 16.788], [3.298, 9.581, 16.16], [5.967, 0.711, 15.093], [3.56, 3.108, 17.49], [10.314, 0.616, 18.384], [10.075, 8.588, 18.881], [8.926, 3.955, 15.731], [1.398, 4.288, 13.164], [1.542, 6.688, 15.104], [9.343, 8.735, 16.14]]}, "structure_after_r2SCAN": {"cell_angstrom": [10.5, 10.5, 29.0], "elements": "O Si O Si O O O O O O Si O Si O O O O Si O Si O O O Si O O Si O O O O Si Si Si O O Si O Si O O O O O O O Si Si Si O Si O Si Si O Si O O O O Si O Si Si O O O O O O Si O O Hf O O Hf Hf Hf Hf O Hf O O Hf O Hf Hf Hf Hf O Hf O O O Hf O O Hf Hf O O O O O O O O O O O Hf Hf O O O O O Hf O Hf Hf O Hf Hf O O O Hf O O O O O O O Hf O O O O O O O La O Mg O La O O O Mg Mg O O O O O Mg La La", "tags": "011100111010010010100100011001100000111000110001110100000111101111111011211212222112122221111221122112222122121211212221211211122221121111121211111111111111111111", "positions_angstrom": [[3.092, 1.121, 7.703], [3.312, 0.39, 13.349], [5.346, 5.897, 9.85], [5.006, 9.026, 12.07], [2.183, 6.984, 5.911], [3.866, 6.94, 7.952], [1.836, 2.238, 9.614], [0.275, 6.406, 10.696], [2.164, 0.203, 12.169], [9.058, 6.115, 8.621], [2.509, 9.637, 10.899], [5.565, 9.463, 7.544], [1.804, 0.98, 8.668], [0.457, 4.388, 8.935], [3.583, 2.873, 5.889], [0.832, 9.074, 6.55], [9.826, 2.378, 10.248], [8.568, 6.41, 7.11], [1.837, 10.138, 9.556], [7.041, 9.083, 8.106], [3.903, 4.361, 8.186], [2.344, 4.242, 14.832], [1.005, 6.893, 8.223], [4.42, 4.039, 6.671], [9.868, 6.897, 6.221], [7.482, 6.689, 11.286], [9.528, 4.08, 14.112], [9.535, 0.22, 5.542], [8.294, 2.97, 8.171], [8.924, 9.754, 11.694], [4.112, 9.57, 10.811], [8.001, 0.454, 6.075], [0.483, 0.132, 6.277], [3.167, 1.306, 6.097], [6.786, 10.088, 5.337], [8.024, 4.979, 6.488], [5.532, 1.919, 14.118], [5.823, 4.876, 12.222], [7.054, 3.832, 12.273], [7.524, 7.674, 7.352], [7.779, 2.079, 5.896], [0.487, 0.898, 7.723], [5.084, 7.428, 12.038], [8.276, 4.499, 13.126], [7.997, 10.326, 7.604], [5.934, 3.531, 6.878], [3.774, 6.914, 6.308], [8.282, 2.472, 9.756], [0.701, 3.269, 10.093], [1.888, 8.236, 11.29], [7.532, 3.424, 6.82], [4.087, 9.449, 13.397], [3.947, 5.738, 9.059], [5.308, 9.598, 5.947], [4.627, 8.132, 5.596], [0.841, 7.464, 6.699], [4.285, 0.281, 5.53], [7.6, 1.041, 10.157], [6.381, 9.861, 12.0], [7.176, 9.018, 9.696], [7.57, 10.077, 10.878], [4.343, 5.45, 5.844], [0.069, 5.936, 9.133], [5.969, 6.244, 11.31], [7.515, 3.514, 10.75], [2.139, 6.179, 12.758], [1.227, 3.913, 11.394], [2.786, 5.932, 10.148], [10.436, 5.418, 13.904], [1.712, 0.873, 5.465], [1.841, 6.606, 11.26], [6.703, 2.516, 13.159], [3.882, 3.332, 21.559], [5.709, 7.538, 17.496], [4.816, 3.018, 15.105], [9.082, 8.578, 23.514], [9.234, 1.904, 16.893], [10.379, 3.327, 23.142], [2.468, 8.58, 22.041], [5.131, 3.328, 23.144], [6.603, 10.328, 21.752], [4.321, 10.521, 19.487], [2.611, 0.715, 14.794], [9.131, 6.827, 21.556], [8.772, 10.28, 19.342], [9.082, 1.58, 23.514], [10.379, 6.827, 23.142], [10.38, 10.327, 23.143], [7.716, 1.578, 22.038], [0.128, 4.787, 17.385], [6.1, 5.682, 16.359], [3.836, 3.173, 19.48], [1.96, 5.669, 17.212], [9.131, 10.327, 21.556], [3.833, 8.581, 23.517], [8.916, 6.937, 19.393], [8.046, 10.601, 17.457], [3.833, 5.084, 23.518], [2.467, 5.081, 22.042], [5.537, 3.887, 16.83], [5.655, 9.397, 18.536], [1.023, 5.078, 23.564], [3.833, 1.581, 23.516], [9.082, 5.079, 23.515], [1.354, 6.83, 21.753], [7.122, 2.727, 17.24], [9.133, 3.328, 21.556], [6.276, 8.577, 23.562], [2.703, 1.513, 19.907], [6.604, 3.327, 21.753], [2.688, 4.878, 19.895], [5.13, 10.327, 23.143], [2.537, 2.677, 15.838], [0.18, 5.982, 19.055], [6.275, 1.578, 23.565], [1.589, 8.814, 16.714], [1.353, 3.328, 21.755], [1.354, 10.33, 21.754], [7.717, 5.078, 22.038], [7.936, 1.528, 19.93], [2.466, 1.579, 22.042], [2.321, 6.572, 18.985], [3.207, 10.65, 17.747], [7.716, 8.578, 22.039], [1.384, 9.861, 18.399], [2.388, 8.67, 19.724], [8.125, 7.544, 14.716], [3.882, 10.329, 21.558], [5.13, 6.827, 23.142], [6.603, 6.827, 21.751], [3.882, 6.831, 21.558], [7.868, 5.236, 19.903], [9.59, 0.712, 15.35], [1.024, 8.578, 23.566], [9.259, 3.544, 18.306], [7.869, 8.599, 19.982], [7.467, 3.355, 19.254], [5.575, 4.162, 18.855], [10.036, 6.354, 16.36], [1.024, 1.577, 23.566], [0.76, 2.824, 16.708], [6.275, 5.077, 23.564], [5.285, 1.68, 19.424], [5.049, 8.724, 16.119], [9.108, 7.284, 12.697], [4.133, 6.83, 18.312], [8.036, 6.02, 15.934], [7.801, 7.211, 17.689], [10.308, 0.448, 13.222], [10.421, 2.831, 13.634], [4.338, 1.563, 13.015], [0.171, 8.706, 14.083], [6.19, 10.404, 16.766], [3.338, 9.666, 16.073], [5.968, 0.726, 15.058], [3.61, 3.232, 17.415], [10.374, 0.763, 18.323], [10.136, 8.727, 18.782], [9.006, 3.958, 15.662], [1.48, 4.309, 13.13], [1.599, 6.769, 15.042], [9.398, 8.819, 16.105]]}, "run_times": ["melt and quench of 2 cells with the learned potential PET-MAD, 64 runs (162 atoms): 2,331 to 4,431 s each on 4 vCPUs (AMD EPYC, Intel Xeon).", "r²SCAN relaxation, 128 runs (162 atoms): 132 to 919 s each on 16 vCPUs (AMD EPYC, Intel Xeon).", "HSE06 single point, 4 runs (162 atoms): 407 to 680 s each on 16 vCPUs (AMD EPYC, Intel Xeon)."]}